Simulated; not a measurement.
{"formula": "TmPO4", "space_group": "I4_1/amd", "property": "relaxed structure and ground state", "method": {"name": "vdW-DF3-opt2", "program": "VASP 6.6.1", "in_general": "The crystal is relaxed with density functional theory in VASP, a plane-wave PAW code, using vdW-DF3-opt2, a nonlocal van der Waals functional, with spin. DFT starts from a learned potential's guess (PET-MAD or PET-OMat) where that lies near the starting structure, and from the starting structure too where the guess goes far. A few collinear magnetic orders are tried wherever a moment survives, and the relaxation keeps the starting symmetry unless such an order lowers it. All this is at 0 K, for perfectly ordered crystals, without zero-point energy, spin–orbit coupling or a Hubbard U. VASP gives the energies, forces and stresses, and our own optimiser moves the atoms and the cell, with the stress corrected for the finite cutoff.", "caveats": ["Holding 4f in the core can leave false steps in formation energy against La and Lu, which keep it in the valence. We haven't measured them in vdW-DF3-opt2. A frozen 4f shell overstates the lanthanides' contraction. In our r²SCAN tests against measured cells, insulators' volumes were typically 2% too large with Pr or Nd and 1 to 2% too small with Dy to Tm, against 0.5% too large with Y, La or Lu.", "Our PAW files hold the 4f electrons of Tm in the core, as those of a trivalent ion, so its 4f moments and levels are left out unless a method treats that shell by name."]}, "notes": ["Tm is calculated as trivalent, with its 4f electrons held in the core, so their moment and levels are left out.", "Holding 4f in the core can leave false steps in formation energy against La and Lu, which keep it in the valence. We haven't measured them in vdW-DF3-opt2. A frozen 4f shell overstates the lanthanides' contraction. In our r²SCAN tests against measured cells, insulators' volumes were typically 2% too large with Pr or Nd and 1 to 2% too small with Dy to Tm, against 0.5% too large with Y, La or Lu."], "values": {"volume_Å3_per_atom": 11.55, "density_g_per_cm3": 6.32, "formation_energy_eV_per_atom": -3.234, "band_gap_eV": 6.04, "least_direct_gap_eV": 6.04, "magnetic_order_without_4f_moments": "none"}, "structure": {"origin_choice": 2, "cell": {"a": 6.812, "c": 5.975}, "sites": [["Tm", "4a", 0, 0.75, 0.125], ["P", "4b", 0, 0.25, 0.375], ["O", "16h", 0, 0.0729, 0.2121]], "relaxed_in": "vdW-DF3-opt2", "starting_structure": "a measured one from the Crystallography Open Database", "before_relaxation": {"space_group": "I4_1/amd", "origin_choice": 2, "cell": {"a": 6.829, "c": 5.98}, "sites": [["Tm", "4a", 0, 0.75, 0.125], ["P", "4b", 0, 0.25, 0.375], ["O", "16h", 0, 0.072, 0.213]]}}, "measured": ["Measured at an unlisted temperature: a = 6.829 Å and c = 5.980 Å (Ni et al., American Mineralogist 80, 21, 1995; COD 9001659). The relaxed volume is 0.6% smaller. In the measured cell, the relaxed fractional coordinates put every atom within 0.01 Å of its measured place."], "notes_on_the_results": {"notes": ["Relaxed TmPO₄: space group I4_1/amd, 12 atoms in the primitive cell, 11.55 Å³ per atom, 6.32 g/cm³", "Neighbours: Tm has 8 O (4 at 2.26 and 4 at 2.35 Å) [distorted TmO₈ triangular dodecahedron]. P has 4 O at 1.55 Å. O has 1 P at 1.55 Å and 2 Tm at 2.26 and 2.35 Å. The shortest Tm–Tm distance is 3.72 Å.", "Formation energy: −3.234 eV per atom, from hcp Tm (space group P6_3/mmc), black P (space group Cmce; measured enthalpies start from red P or else from white P, which lies higher) and O₂ molecules.", "Magnetism: no moments survive from a start with parallel spins. Tm's 4f moment is left out, since its 4f electrons are held in the core.", "Band gap (vdW-DF3-opt2): 6.04 eV, direct, at Γ."]}, "run_times": {"this_calculation": ["VASP, vdW-DF3-opt2 single point, 2 runs (12 atoms): 36 s (32 k-points, spin-polarised, light settings) and 47 s (144 k-points) on 16 vCPUs (AMD EPYC).", "The learned potential PET-OMat, finite-difference Hessian to precondition DFT's relaxation (12 atoms): 10 s on 4 vCPUs (Intel Xeon).", "VASP, vdW-DF3-opt2 relaxation (12 atoms, 32 k-points, 3 steps): 72 s on 16 vCPUs (AMD EPYC).", "VASP, vdW-DF3-opt2 single point with band energies (12 atoms, 4×4×4 k-mesh, bands at 53 k-points): 52 s on 16 vCPUs (Intel Xeon).", "Together these used 56 vCPU-minutes."]}}